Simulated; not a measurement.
{"title": "A matched pair for the selective deposition of Co: CoCp₂, with SiMe₃(NMe₂) as the inhibitor, on Cu(111) and on SiO₂", "precursor": "CoCp₂ [bis(cyclopentadienyl)cobalt]", "inhibitor": "SiMe₃(NMe₂) [(dimethylamino)trimethylsilane]", "co-reactant": "H₂ [hydrogen]", "series": ["Selective deposition: each precursor, after SiMe₃(NMe₂) [(dimethylamino)trimethylsilane], on two surfaces. The first is bare Cu(111), and the second is amorphous SiO₂ with 4.1 OH per nm²", "Selective deposition: CoCp₂ [bis(cyclopentadienyl)cobalt], after each inhibitor, on two surfaces. The first is bare Cu(111), and the second is amorphous SiO₂ with 4.1 OH per nm²"], "method": "Plane-wave PAW DFT, on periodic slabs. Learned potentials quenched any glass and proposed the poses and paths, and r²SCAN+rVV10 refined the lowest, so it gives the structures, bond lengths and charges. The other functionals' energies are single points on those structures, with hybrids only where the slab has a gap. A lower pose or path may exist, and only a few sorts of first reaction were searched. On a layer those were up to three sorts at what is left of the surface, and one attack on the inhibitor.", "known_errors": "Such calculations failed our test of whether they predict a measured selectivity. A kinetic rule, which we fixed beforehand, turned their energies into a call of growth on one surface, on the other, or with no selectivity. It was right for 22 of 50 published cases (44%), where always saying “no selectivity” is right for 25. Of the 25 selective cases it got 6 and had 3 backwards, and it called 9 of the other 25 selective. Where all the functionals agreed it was right for 19 of 38. On 24 further cases it got 11, as does that same guess. This tests the slabs, the energies and that rule together, and says nothing of any one energy's accuracy. The simpler comparisons of rates that are given here weren't tested themselves, and neither they nor the methods' agreement should be read as a forecast of whether or where a film grows. Each surface is one small, ideal patch, which is taken to stay as it is. A rate is that of the most reactive site that was found, however scarce, so a face with few such sites can seem as reactive as one with many. Steps, grain boundaries, dirt, later reactions, the precursor's decomposition in the gas and the growth of nuclei are left out, so a ratio of first steps' rates isn't a film's selectivity. This method's transition states missed our check against measurements: r²SCAN+rVV10 put 18 of 19, mostly of small molecules on silicon and metals, lower against the gas than experiments do, and was off by 0.38 eV on average (76% of their mean size, or 3.7 decades in a rate at 250 °C), and rev-vdW-DF2 by 0.30 eV (59%). A second check judged r²SCAN+rVV10's mean errors by pass marks that we fixed beforehand. Its measurements are mostly of small molecules, and its desorptions mostly of weakly bound ones, near 200 K. The 55 free-energy barriers to desorption from metals were 22% off, mostly too high, which passes, but is no better than guessing one value for all (rev-vdW-DF2 was 30% off, mostly too low, and misses). Without Au and Ag r²SCAN+rVV10's error is 32%, which would miss. The 31 on bare oxides and graphite were 18% off, which passes (rev-vdW-DF2 was 29% off, and misses). The 20 prefactors of desorption were 1.5 decades off, mostly too high, which only just passes, but is no better than guessing one value for all. The 16 free-energy barriers to a first reaction on metals were 26% off, mostly too low, which misses (rev-vdW-DF2 was 26% off, mostly too low, and misses). The 14 free-energy barriers to a layer's decomposition on metals were 51% off, mostly too high, which misses, and is no better than guessing one value for all (rev-vdW-DF2 was 50% off, and misses). The worst was four times too high, in a perfect layer that left its fragments no free site, and 3 more layers gave no value. The 10 chances that a precursor reacts at a collision were 4.2 decades off, too high in 8, which misses, and is no better than guessing one value for all (rev-vdW-DF2 was 4.0 decades off, too high in 8, and misses). About half of those references are our estimates from the dose that saturates a face, whereas the calculation is for its best site. The 12 chances that H₂ or CH₄ reacts at a collision with a metal were 1.6 decades off, too high in 12, which passes (rev-vdW-DF2 was 1.0 decades off, too high in 10, and passes). The 43 full layers' densities were 27% off, which misses. On metals the outcome was right for 42 of 43 molecules that react on heating, and 18 of 27 that leave whole, which misses. Another 5 of its slowest cases hadn't ended. No rate was checked for a precursor of Mo, Ru or Hf, on a native oxide, or for any precursor on a layer. The SiO₂ slab isn't in its lowest form. The values here count from the slab as it was prepared, unless they say otherwise.", "definitions": "Energies are electronic ones, in eV, with no zero-point term. A binding energy, a top and a reaction energy count from the surface and the molecule apart, and are negative where they lie lower. A reaction's top is its highest saddle, or what stands in for one, and its products may lie higher still. Its barrier is that top above the whole molecule's bound state, as it's given. No barrier was searched between that state and the gas or a path's start, so the desorption barrier is taken as the binding's size. A reaction's values are those of the site where its path was followed, and its product may lie lower at another. A table of the fastest reaction's rates takes each method's own fastest at each temperature. But on a layer each reaction's way in from the gas was followed too, and gives the top where it's the harder step. A layer's loss counts from the intact layer, with any co-reactant apart. It's that of one of the better-held molecules, so a weaker one may go sooner, and the last ones later. A method that has no value for it is given r²SCAN+rVV10's in the fates. Those and the uptakes are a freshly dosed layer's, before any co-reactant. A star marks what is bound to the surface, and ·H a molecule or ligand that has taken up a hydrogen.", "rates": {"about": "Rates are by transition-state theory, from each named method's energies on r²SCAN+rVV10's structures, with a value for each temperature. The spread is the range of the methods' logarithms. rev-vdW-DF2 and optB88-vdW are close kin, so their agreement shows little. Gases are ideal, with their translation, rigid rotation, symmetry number and spin. Calculated vibrations are r²SCAN+rVV10's harmonic ones, of the whole molecule and of the surface's light atoms that it engages. A small imaginary one counts as real, and any under 50 cm⁻¹ is raised to that. Estimated vibrations come from a rule of ours, which turns a gas's rigid motions into soft vibrations and is fitted to calculated ones, so their prefactors are only typical ones. On 919 calculated states, most of them outside that fit, it misses the free energy's thermal part by 12% on average (about 13-fold in a rate at 280 °C), and by far more with bulky ligands, so it's shifted to match a like calculated state where there is one. For a bulky precursor that is bonded or reacting on an insulator's layer, that shift instead comes from fits of ours to how tightly its structure is held, made on about 4,000 calculated states. With each face left out in turn, they miss those states' thermal part by 5% on average (about threefold in a rate at 250 °C). They're less sure in the most crowded states, and at a top that is no saddle. Every site is taken to cover 0.2 nm², to match the calculated one, to ignore its neighbours and to trap each molecule that strikes it while it's empty. Desorption follows from that by detailed balance. “At once” marks a constant over kT/h, about 10¹³ s⁻¹, where this theory fails and no spread is given. A reaction's rate is how fast an unreacted site is converted for good, if that were its only reaction. A product can fall back until its by-product leaves, or until a further step uses it up, which is assumed to take a second. Only the time that a site spends unreacted is counted, so a rate can exceed that step's. A layer's group that leaves as a molecule counts as lost only once it's in the gas. An H atom that splits off an arriving molecule on a metal is assumed not to return. The rate includes the wait for a molecule, so it can't exceed the collisions, and methods that all reach that limit may still differ on the barrier. Tunnelling, other conformers and a weakly bound molecule's free gliding are left out, so the spread isn't the whole error. These are single steps on an ideal face, and not rates of growth.", "celsius": [150, 250, 350], "pressures_Pa": {"precursor": 10, "inhibitor": 100, "co-reactant": 100}}, "surfaces": {"Cu(111)": {"is": "bare Cu(111)", "work_function_eV": {"r²SCAN+rVV10": 4.93}}, "SiO₂": {"is": "amorphous SiO₂ with 4.1 OH per nm²", "note": "This is one patch of 1.5 nm² of one glass, whose sites differ from each other and from other patches'. It has strained small rings, and hollows about 5 Å deep.", "slab's_band_edges_from_the_vacuum_eV": {"r²SCAN+rVV10": {"highest_filled": -8.15, "lowest_empty": -1.93}, "HSE06-D3(BJ)": {"highest_filled": -9.09, "lowest_empty": -1.75}}}}, "precursor_on_the_clean_surfaces": {"Cu(111)": {"cell": "0.88 nm², 64 atoms before the gas, 4×4 k-points and 510 eV", "whole_molecule": {"shortest_distances_Å": {"its C to the face's Cu": 2.84}, "bader_charge_of_the_bound_molecule_e": 0.29, "binding_energy_eV": {"r²SCAN+rVV10": -1.14, "rev-vdW-DF2": -1.07, "optB88-vdW": -1.14, "spread": "0.07 eV (6%)"}, "vibrations": "calculated", "desorption": {"log10_prefactor_per_second_at_250_C": 17.0, "log10_rate_constant_per_second": {"r²SCAN+rVV10": [4.9, 7.2, 8.8], "rev-vdW-DF2": [5.7, 7.9, 9.3], "optB88-vdW": [4.9, 7.2, 8.8], "spread": [0.8, 0.7, 0.5]}}}, "fastest_reaction_by_r²SCAN+rVV10_at_250_C": {"equation": "CoCp₂ → C₁₀H₉Co* + H*, by C–H scission", "doubts": ["Some of these results are doubtful; see the notes after them."], "sort": "scission of one of its C–H bonds", "lengths_at_its_top_Å": {"C–H, parting": 1.6}, "bader_charge_of_the_gas's_atoms_at_its_end_e": -0.29, "reaction_energy_eV": {"r²SCAN+rVV10": -1.13, "rev-vdW-DF2": -0.85, "optB88-vdW": -0.84, "spread": "0.29 eV (26%)"}, "vibrations": "calculated", "log10_prefactor_per_second_at_250_C": 11.8, "notes_on_the_results": {"doubts": ["By r²SCAN+rVV10 at 250 °C its H could return within a second, so its rate holds only if that H is carried off.", "Its reaction energy is that of a lower form of the product, to which no way was calculated."]}}, "other_reactions": [{"equation": "CoCp₂ → Co(C₅H₅)* + C₅H₅*", "doubts": ["Some of these results are doubtful; see the notes after them."], "r²SCAN+rVV10": {"reaction_energy_eV": -1.71}, "notes_on_the_results": {"doubts": ["Its saddle is DFT's version of a proposed path's top, and wasn't joined to the reactants and the product, so a higher one may lie on the way.", "On its path the molecule comes near its periodic image, so the values include that contact."]}}, {"equation": "CoCp₂ → CoC₅H₅* + C₅H₅*", "no_result": "DFT followed it, but its top, its product or its rate was unsound, so its values are left out. As calculated it wasn't clearly faster than those that are given, though it might be."}]}}, "inhibitor_on_the_clean_surfaces": {"Cu(111)": {"cell": "0.88 nm², 64 atoms before the gas, 4×4 k-points and 510 eV", "whole_molecule": {"shortest_distances_Å": {"its N to the face's Cu": 2.36}, "its_most_stretched_bond": "Si–N, by 4%", "bader_charge_of_the_bound_molecule_e": 0.0, "binding_energy_eV": {"r²SCAN+rVV10": -0.93, "rev-vdW-DF2": -0.66, "optB88-vdW": -0.81, "spread": "0.27 eV (29%)"}, "vibrations": "calculated", "desorption": {"log10_prefactor_per_second_at_250_C": 18.0, "log10_rate_constant_per_second": {"r²SCAN+rVV10": [7.8, 9.7, 11.0], "rev-vdW-DF2": [11.0, 12.4, "at once"], "optB88-vdW": [9.2, 10.9, 12.0], "spread": [3.2, 2.7, null]}}}, "fastest_reaction_by_r²SCAN+rVV10_at_250_C": {"equation": "SiMe₃(NMe₂) → C₅H₁₄NSi* + H*, by C–H scission", "doubts": ["Some of these results are doubtful; see the notes after them."], "sort": "scission of one of its C–H bonds", "lengths_at_its_top_Å": {"C–H, parting": 2.1}, "bader_charge_of_the_gas's_atoms_at_its_end_e": -0.26, "reaction_energy_eV": {"r²SCAN+rVV10": -0.37, "rev-vdW-DF2": -0.09, "optB88-vdW": -0.17, "spread": "0.28 eV (76%)"}, "vibrations": "calculated", "log10_prefactor_per_second_at_250_C": 13.2, "notes_on_the_results": {"doubts": ["By r²SCAN+rVV10 at 250 °C its H could return within a second, so its rate holds only if that H is carried off."]}}, "other_reactions": [{"equation": "SiMe₃(NMe₂) → SiMe₃* + NMe₂*", "r²SCAN+rVV10": {"reaction_energy_eV": -0.45}}]}, "SiO₂": {"cell": "1.45 nm², 101 atoms before the gas, 1×1 k-points and 540 eV", "whole_molecule": {"shortest_distances_Å": {"its N to the face's H": 1.61}, "its_most_stretched_bond": "Si–N, by 3%", "bader_charge_of_the_bound_molecule_e": 0.12, "binding_energy_eV": {"r²SCAN+rVV10": -1.08, "rev-vdW-DF2": -1.06, "optB88-vdW": -1.3, "HSE06-D3(BJ)": -1.18, "ωB97M-V": -1.06, "spread": "0.24 eV (22%)"}, "vibrations": "calculated", "desorption": {"log10_prefactor_per_second_at_250_C": 18.4, "log10_rate_constant_per_second": {"r²SCAN+rVV10": [6.5, 8.8, 10.3], "rev-vdW-DF2": [6.8, 9.0, 10.5], "optB88-vdW": [4.0, 6.7, 8.6], "HSE06-D3(BJ)": [5.4, 7.9, 9.6], "ωB97M-V": [6.9]}}}, "fastest_reaction_by_r²SCAN+rVV10_at_250_C": {"equation": "O–H* + SiMe₃(NMe₂) → O–SiMe₃* + HNMe₂", "doubts": ["Some of these results are doubtful; see the notes after them."], "sort": "exchange of its NMe₂ with the face's O–H", "lengths_at_its_top_Å": {"O–H, parting": 2.16, "H–N, forming": 1.02, "Si–O, forming": 1.93}, "reaction_energy_with_the_by_product_in_the_gas_eV": {"r²SCAN+rVV10": -0.99, "rev-vdW-DF2": -0.92, "optB88-vdW": -1.02, "HSE06-D3(BJ)": -1.01, "ωB97M-V": -1.0, "spread": "0.10 eV (10%)"}, "desorption_barrier_of_the_by_product_eV": {"r²SCAN+rVV10": 0.51, "rev-vdW-DF2": 0.47, "optB88-vdW": 0.66}, "vibrations": "calculated", "log10_prefactor_per_second_at_250_C": 12.1, "notes_on_the_results": {"doubts": ["An approximate top stands in for its transition state, so its rate is rough.", "Its top is a saddle that a separate search of ours found, and wasn't converged again here."]}}}}, "inhibitor_layers": {"Cu(111)": {"form": "a layer of SiC₅H₁₄N from SiMe₃(NMe₂), held by C–Cu bonds (SiMe₃(NMe₂) → SiC₅H₁₄N* + ½ H₂)", "height_Å": 6.2, "bonds_to_the_face": {"C–Cu": {"for_each_molecule": 1.5, "mean_Å": 2.17}, "N–Cu": {"for_each_molecule": 0.2, "mean_Å": 2.19}}, "share_of_the_face_hidden_from_above": 0.98, "widest_opening_from_above_Å": 0.5, "widest_opening_with_one_missing_Å": 5.2, "energy_of_adding_the_first_eV": {"r²SCAN+rVV10": -0.1, "rev-vdW-DF2": 0.21, "optB88-vdW": 0.15, "spread": "0.31 eV (310%)"}, "notes_on_the_results": {"doubts": ["By r²SCAN+rVV10 this form wouldn't be taken up in 100 s at 100 Pa and then stay for a second, between 100 and 300 °C, so the layer may not form.", "At 200 °C, with the inhibitor at 100 Pa and what it gives off at 0.1 Pa, this layer's free energy is about 2.2 eV a cell above that of the clean face, by r²SCAN+rVV10 and a lone molecule's thermal terms. So it would fill only with more of the inhibitor, or less of that gas."]}}, "SiO₂": {"form": "a layer of SiC₃H₉ from SiMe₃(NMe₂), held by Si–O bonds, in place of some of the face's H (SiMe₃(NMe₂) + H* → SiC₃H₉* + C₂H₇N)", "molecules_in_the_cell": 4, "molecules_per_nm2": 2.8, "height_Å": 3.1, "bonds_to_the_face": {"Si–O": {"for_each_molecule": 1.0, "mean_Å": 1.67}}, "share_of_the_face_hidden_from_above": 0.79, "widest_opening_from_above_Å": 3.2, "widest_opening_with_one_missing_Å": 5.1, "face's_protons_left_in_the_cell": {"O–H": 2}, "energy_of_adding_the_first_eV": {"r²SCAN+rVV10": -1.06, "rev-vdW-DF2": -0.97, "optB88-vdW": -1.11, "HSE06-D3(BJ)": -1.12, "ωB97M-V": -1.06, "spread": "0.15 eV (14%)"}, "loss_by_heat": {"equation": "C₃H₉OSi* + H* → C₃H₁₀OSi", "doubts": ["Some of these results are doubtful; see the notes after them."], "reaction_energy_with_the_by_product_in_the_gas_eV": {"r²SCAN+rVV10": 2.16, "rev-vdW-DF2": 1.95, "optB88-vdW": 2.21, "HSE06-D3(BJ)": 2.31, "ωB97M-V": 2.17, "spread": "0.36 eV (17%)"}, "vibrations": "calculated and estimated", "log10_rate_per_molecule_per_second": {"r²SCAN+rVV10": [-5.6, -1.4, 1.1], "rev-vdW-DF2": [-3.7, -0.4, 1.9], "optB88-vdW": [-6.0, -1.5, 1.2], "HSE06-D3(BJ)": [-7.2, -2.5, 0.2], "ωB97M-V": [-5.7, -1.7, 0.8], "spread": [3.5, 2.1, 1.7]}, "notes_on_the_results": {"doubts": ["Its top has no imaginary vibration among the atoms that were moved, so it's very flat, or needs more of the face to move.", "A path with a saddle 0.28 eV lower was passed over, for its poorer product or its other stages.", "The step C₃H₉OSi* + H* → C₃H₁₀OSi uses up a cell's 2 remaining acidic H, so by itself it can take at most 2 of its 4 molecules, and only thins the layer.", "The layer is crowded, in that its weakest molecule gains 0.4 eV less than a lone one in r²SCAN+rVV10. Any one molecule's loss can relieve that, so a fast loss may only thin the layer."]}}, "loss_by_H₂": {"equation": "C₃H₉Si* + H₂ → C₃H₁₀Si + H*", "doubts": ["Some of these results are doubtful; see the notes after them."], "reaction_energy_with_the_by_product_in_the_gas_eV": {"rev-vdW-DF2": 1.13, "optB88-vdW": 1.4, "HSE06-D3(BJ)": 1.21}, "vibrations": "calculated", "log10_rate_per_molecule_per_second": {"rev-vdW-DF2": [-24.9, -19.4, -15.7], "optB88-vdW": [-25.6, -20.0, -16.1], "HSE06-D3(BJ)": [-25.7, -16.2], "ωB97M-V": [-27.4, -21.4, -17.4]}, "notes_on_the_results": {"doubts": ["The layer is crowded, in that its weakest molecule gains 0.4 eV less than a lone one in r²SCAN+rVV10. Any one molecule's loss can relieve that, so a fast loss may only thin the layer."]}}}}, "precursor_on_a_full_layer": {"Cu(111)": "It wasn't calculated, since this layer isn't shown to stay at any of these temperatures, by any of the methods.", "SiO₂": {"note": "These take the layer as given, though r²SCAN+rVV10 doesn't show it to stay at 350 °C.", "cell": "1.45 nm², with 149 atoms in the slab and its layer, 1×1 k-points and a cutoff of 540 eV", "whole_molecule": {"shortest_distances_Å": {"its H to an inhibitor's H": 2.19}, "height_of_its_Co_above_the_undisturbed_layer's_highest_heavy_atom_Å": 1.5, "bader_charge_of_the_bound_molecule_e": 0.01, "binding_energy_eV": {"r²SCAN+rVV10": -0.52, "rev-vdW-DF2": -0.45, "optB88-vdW": -0.71, "HSE06-D3(BJ)": -0.53, "spread": "0.26 eV (50%)"}, "vibrations": "estimated", "desorption": {"log10_prefactor_per_second_at_250_C": 16.2, "log10_rate_constant_per_second": {"r²SCAN+rVV10": [11.3, 12.2], "rev-vdW-DF2": [12.2, 13.0, "at once"], "optB88-vdW": [9.0, 10.4, 11.3], "HSE06-D3(BJ)": [11.2, 12.2]}}}}}, "precursor_on_a_layer_with_one_molecule_missing": {"Cu(111)": "It wasn't calculated, since this layer isn't shown to stay at any of these temperatures, by any of the methods."}, "comparison": {"about": "These are calculated steps on ideal slabs, and no forecast of whether or where a film grows, even where the methods agree. A rule that we built on such steps called 22 of 50 published cases of selective deposition rightly (44%), where always saying “no selectivity” gets 25. What follows comes from the same states as the rates above. The precursor's uptake is how often an empty site gains it for at least a second. Where the bound molecule stays that long, every collision is assumed to count, less any that a calculated saddle before that state turns back. Otherwise it's the collisions times the chance of its likeliest reaction that leaves its central atom there. It has a range where a product can fall back or carry that atom off, or where the whole molecule, if it ignored its neighbours, would fill most sites but leaves within a second, as the further step that uses that state up takes a second or no time. Where r²SCAN+rVV10 has a by-product leave within that second, its calculated exit is the further step, and gives no range. By our own criterion the inhibitor stays where a lone molecule takes the layer's form within 100 s at 100 Pa, and then can't return to the gas within a second. A form that loses an H to a metal, or an acidic one to a bare metallic nitride's N or a metal's adsorbed O (whose hop to the metal is assumed), stays instead unless it's over 0.2 eV uphill in free energy, with that H adsorbed or gone as H₂ at 0.1 Pa, and always where we lack the H's energy. The layer is then taken to be complete, unless heat removes one of its molecules, or takes one over the top of a scission on a metal (other than a β hydrogen's), within a second, which may only thin it, and the precursor then has no rate. Nor has it where a form that wouldn't last crosses such a top, or loses one of two fragments other than H, sooner than it returns to the gas. Otherwise, where no form stays the surface is taken to be clean, though a few molecules may still break there, and where only another form does, whose layer wasn't calculated, the precursor has no rate. A layer is full by our own cut-off on what a further molecule gains, and a missing molecule's site is as it was before the inhibitor came. Further bonds, cross-links and reactions of a molecule's leftover ligands are left out, and only a few sorts of loss were searched. A form that has given off a by-product is assumed not to return, though on a hydroxylated oxide it might, by taking a neighbouring OH's proton.", "the_inhibitor's_fate": {"Cu(111)": {"r²SCAN+rVV10": ["doesn't stay", "doesn't stay", "doesn't stay"], "rev-vdW-DF2": ["doesn't stay", "doesn't stay", "doesn't stay"], "optB88-vdW": ["doesn't stay", "doesn't stay", "doesn't stay"]}, "SiO₂": {"r²SCAN+rVV10": ["stays", "stays", "is thinned by heat"], "rev-vdW-DF2": ["stays", "stays", "is thinned by heat"], "optB88-vdW": ["stays", "stays", "is thinned by heat"], "HSE06-D3(BJ)": ["stays", "stays", "is thinned by heat"], "ωB97M-V": ["stays", "stays", "is thinned by heat"]}}, "log10_of_the_precursor's_uptake_on_Cu(111)_over_that_on_SiO₂": {"without the inhibitor": {"r²SCAN+rVV10": [2.5, 1.6, 1.2], "rev-vdW-DF2": [6.7, 4.2, 2.6], "optB88-vdW": [2.2, 0.6, -0.5], "spread": [4.5, 3.6, 3.1]}}, "at_250_C": {"the inhibitor": "By r²SCAN+rVV10, on Cu(111) the inhibitor doesn't stay, and on SiO₂ it stays. On SiO₂ the inhibitor's own barrier is rough, as its top is no saddle. On SiO₂ heat removes a better-held molecule of the layer in very roughly 10^1 s (C₃H₉OSi* + H* → C₃H₁₀OSi, +2.2 eV), but that uses up the acidic H, and so only thins it. What that leaves can differ from the calculated gap. On SiO₂ one more molecule would still lower the free energy, by about 0.5 eV. On SiO₂ our full layer is denser than most measured trimethylsilyl layers on silica, so a real one may block far less.", "without the inhibitor": "By r²SCAN+rVV10, on Cu(111) the precursor is taken up by reacting (CoCp₂ → C₁₀H₉Co* + H*, by C–H scission), at about 10^1 s⁻¹. On Cu(111) that holds only if the H that it loses doesn't return. On SiO₂ the precursor is taken up by reacting (O–H* + CoCp₂ → O–Co(C₅H₅)* + CpH), at about 10^-1 s⁻¹. Its calculated uptake is at least tenfold faster on Cu(111) by r²SCAN+rVV10 and rev-vdW-DF2, but within tenfold on the two by optB88-vdW."}}}